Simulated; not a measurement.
{"formula": "La4Bi2AsSe", "space_group": "P2/m", "property": "optical response and colour of a metal", "method": {"name": "r²SCAN+rVV10", "program": "dft", "known_error": "In our tests on 21 metals, its reflectance near 633 nm missed the measured one by 4 percentage points in the median, but by 19 to 28 in copper, TiN and AuAl₂, and in an earlier test by 38 in VN."}, "notes": ["The spectrum is that of independent particles, without local fields or spin–orbit coupling. The free electrons' damping isn't calculated, but taken as 0.1 eV. The transitions between bands are smeared by 0.1 eV, and their lifetimes, which would smooth peaks and dips, are left out.", "A reflectance is a flat surface's at normal incidence, and the colour is that of its mirror reflection in daylight. They and ε are means over polarisations. The film is free-standing and has that mean ε, and the sunlight is AM1.5G. The sphere is far smaller than the wavelength, and a value for a range is a mean over photon energy.", "r²SCAN+rVV10 misplaces the f levels of La, so the transitions from or to them are unreliable.", "The lowest plasmon is taken as the first energy at which ε₁ rises through zero with an ε₂ under 2, or under 5 if that zero is sharp. The strongest peak of energy loss can lie far higher."], "values": {"unscreened_plasma_energy_of_free_electrons_eV": 3.0, "least_unscreened_plasma_energy_over_polarisations_eV": 2.95, "polarisation_of_plasmon_and_onset": "none, as they are those of the mean ε", "lowest_plasmon_eV": 0.83, "interband_onset_eV": null, "width_of_clear_window_above_plasmon_eV": 0.14, "reflectance_percent": {"450 nm": 36, "550 nm": 34, "633 nm": 32, "650 nm": 33}, "permittivity_at_633_nm": {"ε1": 8.6, "ε2": 7.6}, "interband_ε2": {"0.5 eV": 1.1, "0.75 eV": 0.57, "1 eV": 1.2, "1.25 eV": 3.7, "1.5 eV": 6.8, "2 eV": 7.3, "3 eV": 10, "5 eV": 8.8}, "colour_CIELAB": {"L*": 65, "a*": -2, "b*": -3, "C*": 4}, "sunlight_absorbed_by_an_opaque_piece_percent": 65, "daylight_through_a_10_nm_film_percent": 44, "width_of_hyperbolic_range_eV": 0.0, "absorption_of_a_small_sphere_in_water_um2_per_um3": {"400 to 700 nm": 11, "700 to 1350 nm": 4.0}, "mean_interband_ε2_from_800_to_2500_nm": 2.5}, "structure": {"cell": {"a": 7.8, "b": 4.506, "c": 7.816, "beta": 109.41}, "sites": [["La", "2m", 0.2405, 0, 0.7326], ["La", "2n", 0.2506, 0.5, 0.2649], ["Bi", "1a", 0, 0, 0], ["Bi", "1e", 0.5, 0.5, 0], ["As", "1f", 0, 0.5, 0.5], ["Se", "1g", 0.5, 0, 0.5]], "relaxed_in": "r²SCAN+rVV10", "starting_structure": "a calculated one from the Alexandria database"}, "ground_state": {"method": "r²SCAN+rVV10", "program": "dft", "energy_above_hull_meV_per_atom": 32, "magnetic_order": "none"}, "notes_on_the_results": {"notes": ["The free electrons' plasma energy is 3.00 eV (3.0 along b, 3.0 nearly perpendicular to the bc plane and 2.9 at 6° from c). With the transitions between bands, the lowest plasmon lies at 0.83 eV, where the mean ε₁ rises through zero and ε₂, with the free electrons' part, is 2.2. With such a loss a zero counts only if its width is under a fifth of its energy, and this one's width is 0.12 eV, which depends on the assumed damping.", "Up to 8 eV, the mean ε₂ of the transitions between bands has a local peak of 11 at 3.3 eV. It is already over 1 at 0.3 eV, the lowest energy that is looked at, so no onset is given. But it falls under 1 higher up. Counting only energies below 5 eV, it stays there longest from 0.51 eV, and that stretch ends at 0.97 eV. It stays under 1 from the plasmon up to 0.97 eV, which is a clear window of 0.14 eV.", "At 633 nm, depending on the polarisation, the reflectance runs from 29 to 38%, a contrast of 9 points.", "Between 0.5 and 5 eV, a small sphere of it in water absorbs with its most prominent peak at 0.75 eV, where its cross-section for each volume is 30 μm² per μm³ and ε is −3.1 + 2.3i for the polarisation that absorbs most. By 5 eV that cross-section has risen further, to 47. The sphere's plasmon needs ε₁ near −3.5 and a small ε₂.", "From 5.73 eV to 5.87 eV, ε₁ is negative for one polarisation and positive for another. But to count as hyperbolic it has to be larger in size than ε₂ in both, and no such range is 0.05 eV wide. Within that stretch it comes nearest at 5.84 eV, where ε is −0.34 + 8.4i at 14° from a and 0.37 + 9.7i along b."]}, "run_times": {"this_property": ["r²SCAN+rVV10 single point with independent-particle optics (8 atoms, 240 k-points, 120-point k-mesh for the optics, 172 bands, k·p interpolation between the k-points): 51 s on 16 vCPUs (AMD EPYC)."]}}